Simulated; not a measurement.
{"fragment": "OH", "formula": "HO", "covered_by": "Si*, 25 in the cell, or 15.8 a nm²", "face": "PtSi(011)", "about": "Part of a network of reactions for the thermal atomic layer deposition of PtSi on itself. The slab was cut from the crystal at rev-vdW-DF2's lattice (a = 5.657, b = 3.626, c = 5.967 Å), and is 8.2 Å thick, with its lowest 50% of atoms held and Si outermost. In rev-vdW-DF2 it had the lowest surface energy of 37 endings of 9 low-index faces that aren't polar, each in its smallest cell, at chemical potentials midway between those of the film's equilibria with its two neighbouring solids. In rev-vdW-DF2's tests of this slab with Cl, CO and an adatom, a finer k-mesh than the energies' moved an energy of adsorption by up to 0.02 eV (1.4%), and more held layers by 0.11 eV (9.7%), where the percentages are of those energies' mean size.", "method": "Plane-wave PAW DFT in our DFT code. rev-vdW-DF2 made the structures and vibrations, from starts that learned potentials proposed, and r²SCAN+rVV10, optB88-vdW and RPBE are single points on those structures. optB88-vdW is close kin to rev-vdW-DF2, so their agreement shows little. RPBE has no dispersion, so it binds large fragments too weakly, to the slab and to each other. A star marks what is adsorbed. Energies are electronic, with no zero-point energy unless they say so. PET-MAD ran with D3 dispersion. The slab is Pt48Si48, with its lowest 48 atoms held, in a cell of 1.58 nm² by 27.5 Å, with a dipole correction. Its k-mesh is 2×2 shifted for structures and 2×2 shifted for energies, which are extrapolated from a Gaussian smearing of 0.2 eV. Each energy had a search for lower electronic states. rev-vdW-DF2's also tested for a magnet, and the other methods have spin only where it found one. In a bond or a structure the slab's atoms are marked (s) and the layer's (l), and z is from the slab's highest atom under the layer alone. Atoms count as bonded within 1.22 times the sum of their covalent radii plus 0.1 Å, and hollows of different stacking aren't told apart. Wavenumbers are with the slab held still, so by the reduced mass the stretch of a bond to one of its atoms is too low, by up to about half where that atom is much the lighter. The layer is held still too, so the stretch of a heavy atom's bond to one of its light atoms can be several times too low. The layer serves as the surface. Its atoms stay near their places in the lowest arrangement found in which all touch the slab, and none of the slab's moves by over about 1.8 Å. Each energy is taken against that layer alone. Whatever the equation names is added to the whole layer. Whether such a layer would form, or last at a process's temperature, isn't tested here.", "the_layer_alone_in_rev-vdW-DF2": {"copies_by_their_bonds": {"Si to 1 Pt and 1 Si": 13, "Si to 1 Si": 7, "Si to 1 Pt and 2 Si": 2, "Si to 2 Pt and 1 Si": 2, "no bond to the slab": 1}, "contacts_of_bonding_length_between_copies": {"Si–Si": 39}, "it_rebuilds_the_face": "It moves atoms of the slab by up to about 0.8 Å."}, "known_errors": ["Against 9 binding energies of H, O and small molecules on Ru, Rh and Ir, derived from measurements, the mean absolute error was 0.33 eV (29% of the mean size) in rev-vdW-DF2, 0.49 (43%) in r²SCAN+rVV10, 0.33 (29%) in optB88-vdW and 0.29 (25%) in RPBE. In rev-vdW-DF2, all of them were too strong. RPBE's error is mostly that of NH₃ and two alkanes, which it binds too weakly or not at all. In rev-vdW-DF2, 7 differences between them of over 0.2 eV (0.61 on average) were 25% off, and 100% had the right sign. So rev-vdW-DF2 missed our pass mark (0.2 eV and 25%, with differences under 50% off and 85% right in sign). Trends between faces are barely tested. No measured case had a halogen, a precursor or a large ligand, or was on Mo or a compound.", "That check is of clean faces. Among spectators only two values were checked, water's binding among O on Ru and CO's barrier to burning among O on Rh (with 0.44 of a layer, against the measured 0.5), and the mean absolute error was 0.18 eV (20% of the mean size) in rev-vdW-DF2, 0.33 (37%) in r²SCAN+rVV10, 0.18 (21%) in optB88-vdW and 0.27 (30%) in RPBE. These are too few for a pass.", "A lower arrangement may exist. A fragment that is no step's reactant has seldom had such a start.", "Of 161 random states and tops on covered faces, a search twice as long from another seed found one lower by over 0.1 eV for 29 (18%), by 1.12 eV at most, and only a higher one for 25. It found one for 1 of the 2 that had none.", "In 14 random cases with no spin in the narrower cells, VASP's r²SCAN+rVV10 gave the saddles' heights over their two ends within 0.008 eV of this program's on average (1.0% of their mean size), and 0.04 eV at worst."], "search": "The learned potential PET-MAD relaxed 32 starts, and then 16 changes to the lowest. Another learned potential relaxed the lowest again, with more starts. DFT relaxed 5 of the proposed structures.", "reaction": "H2O(g) → OH* + 0.5 H2(g)", "its_energy_eV": {"covered": {"rev-vdW-DF2": -1.32, "r²SCAN+rVV10": -1.36, "optB88-vdW": -1.5, "RPBE": -0.96, "range": "0.54 eV, 42% of their mean size (0.18 eV without RPBE)", "signs": "agree"}, "clean": {"rev-vdW-DF2": -1.47, "r²SCAN+rVV10": -1.7, "optB88-vdW": -1.52, "RPBE": -1.21}}, "rise_from_the_clean_face_eV": {"rev-vdW-DF2": 0.15, "r²SCAN+rVV10": 0.34, "optB88-vdW": 0.01, "RPBE": 0.25, "range": "0.33 eV, 176% of their mean size (0.33 eV without RPBE)", "signs": "too near zero to tell"}, "in_rev-vdW-DF2": {"bonded": "O to 1 Si", "bonded_on_the_clean_face": "O to 1 Si", "bonds_to_the_slab_Å": {"O1–Si(l)": [1.66]}, "own_bonds_Å": {"O1–H2": 0.97}, "bader_charge_e": -0.81, "bader_charges_e": {"O1": -1.38, "H2": 0.57}, "work_function_eV": {"the_layer_alone": 4.58, "with_it": 4.54}, "structure_Å": "O1 0.00 0.00 4.16; H2 -0.49 0.56 4.78; Si(l) -0.05 0.42 2.55"}, "doubts": ["Some of these results are doubtful; see the notes after them."], "notes_on_the_results": {"doubts": ["OH* moves distant atoms of the slab or the layer by up to 0.87 Å, so its energy may include a change of the face itself."]}, "run_times": ["a search for a fragment's layers with the learned potential PET-MAD (124 atoms): 2,722 s on 16 vCPUs (AMD EPYC).", "anneals by molecular dynamics, and relaxations with a learned potential, and not DFT (121 atoms): 119 s on one shared H100.", "relaxations with a learned potential, and not DFT, 2 runs (121 to 123 atoms): 1 to 10 s each on one shared H100.", "rev-vdW-DF2 relaxation of a slab in our DFT code, 10 runs (121 to 123 atoms): 127 to 532 s each on 16 vCPUs (AMD EPYC, Intel Xeon).", "rev-vdW-DF2 single point on a slab in our DFT code, with a search for lower electronic states, 4 runs (121 to 123 atoms): 43 to 1,330 s each on 16 vCPUs (AMD EPYC, Intel Xeon).", "a search for a fragment's poses with the learned potential PET-MAD (123 atoms): 269 s on 16 vCPUs (AMD EPYC).", "r²SCAN+rVV10 single point on a slab in our DFT code, with a search for lower electronic states, 2 runs (121 to 123 atoms): 179 to 398 s each on 16 vCPUs (AMD EPYC, Intel Xeon).", "optB88-vdW single point on a slab in our DFT code, with a search for lower electronic states, 2 runs (121 to 123 atoms): 41 to 71 s each on 16 vCPUs (AMD EPYC).", "RPBE single point on a slab in our DFT code, with a search for lower electronic states, 2 runs (121 to 123 atoms): 62 to 130 s each on 16 vCPUs (Intel Xeon).", "rev-vdW-DF2 force constants of an adsorbate by finite differences in our DFT code (123 atoms): 429 s on 16 vCPUs (Intel Xeon)."]}